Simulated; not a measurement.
{"formula": "Y2Ru2O7", "space_group": "Fd-3m", "property": "a calculation that gave no result", "of": {"calculation": "a search for hops in a learned potential", "settings": {"ion": "Y", "by": "interstitial"}}, "method": {"name": "a search for hops in a learned potential, for the crystal as relaxed in r²SCAN", "program": "UPET 0.3.1, and the DFT code"}, "notes": ["The remaining notes are on the crystal's structure and ground state.", "r²SCAN can choose the wrong magnetic order, or give one to a crystal that really has none."], "caution": "The crystal's structure or ground state is in some doubt; see the notes after the results.", "structure": {"origin_choice": 2, "cell": {"a": 10.148}, "sites": [["Y", "16c", 0, 0, 0], ["Ru", "16d", 0.5, 0.5, 0.5], ["O", "8a", 0.125, 0.125, 0.125], ["O", "48f", 0.4138, 0.125, 0.125]], "relaxed_in": "r²SCAN", "starting_structure": "a calculated one from the Materials Project"}, "ground_state": {"method": "r²SCAN", "program": "dft", "energy_above_hull_meV_per_atom": 0, "magnetic_order": "antiferromagnetic", "kind_of_order_is_decided_in_this_method": false}, "notes_on_the_results": {"notes": ["No barrier is given for interstitial Y, since the search in the learned potential failed to reach the saddle of a hop that may decide the barrier. So DFT had no sound path to calculate. The search ran in the learned potential PET-OMat, in a supercell of 88 atoms that repeats every 10.1 Å, with the crystal's lattice held. The interstitial and its saddles were then relaxed again in a cell of 176 atoms (14.3 Å), whose energies are given. The potential has no notion of charge. The interstitial can rest in several forms. The lowest turned up only along one of the paths, and is at (0.05, 0.05, 0.55), with 4 O at 2.16 to 2.53 Å, 5 more O at 2.53 to 2.73 Å and 4 Ru at 2.80 to 2.95 Å (1 atom of Ru has moved 1.8 Å). Form A, which is 1.52 eV higher, is at (0.12, 0.12, 0.62), with 6 O at 2.28 Å and 4 Ru at 2.52 Å. Form B, which is 1.70 eV higher, is at (0.01, 0.01, 0.74), with 7 O at 2.19 to 2.36 Å and 3 Ru at 2.65 Å. Energies are counted from the interstitial's lowest form. The interstitial's lowest hops are one from form A to form B, of 2.08 Å along ⟨111⟩, with its saddle at 3.23 eV in the smaller cell; one from form B to form B, in which 2 atoms move together, by 2.61 and 2.61 Å, at 3.45 eV. A saddle that is given only for the smaller cell couldn't be followed into the larger. Of 15 candidate hops, 3 were followed to a saddle, and 1 of those proved to be several hops in a row. As the potential relaxes them, without DFT, the hops that it followed to a saddle cross the crystal in all three directions at 3.45 eV, which is at best an upper limit. That figure doesn't count as a value. Halfway along, and roughly relaxed by the potential in the smaller cell, one hop whose saddle wasn't reached lies at 2.12 eV. The search broke down there, so that is no result. Its band had its highest image at 4.67 eV when given up, which is no result either. Every barrier, place, length and energy here, but the perfect crystal's, comes from structures that the learned potential relaxed and DFT didn't. Fixed settings of the search for hops, unless a run says otherwise: BFGS relaxes the defect's forms to 0.015 eV/Å or for 150 steps, whichever comes first. Each hop is first relaxed halfway along, in up to 5 of the roomiest ways past the atoms in between. Only hops that may bear on a barrier, and a few more, get a band, by one of those ways. Another way gets one only if its middle lies below that band's top, so a lower way can be missed. A band starts with 5 to 9 images between its ends, and has springs of 1 eV/Å² and the improved tangent. FIRE moves it to 0.3 eV/Å or for 25 steps, and then, with its top image climbing and looser limits for the others, to 0.04 eV/Å or for 80 steps. A band that passes a resting place is split there. A top image that hasn't settled is then moved on its own, by BFGS. A hop is given up if its ends relax to other places, if over 0.12 eV/Å is left on its top image, or if an atom jumps over 2.2 Å between images. In a larger cell BFGS relaxes each form and saddle to 0.01 eV/Å or for 110 steps, with a saddle kept from moving along its band. Any band still running 120 minutes into the search is stopped, and so is any relaxation at 180 minutes. Within one search, any second potential only recalculates the energies, with no atom moved, and its figures aren't given here.", "The remaining notes are on the crystal's structure and ground state.", "The magnetic order is undecided, since the states that were compared may fill their orbitals differently.", "In its magnetic order, a distortion shifts atoms by up to 0.01 Å, which is averaged out in the structure that is given.", "Without a U, the gap in r²SCAN of a compound with moments on an open d shell can be several times too narrow.", "The ground state leaves out spin–orbit coupling, which is strong on Ru, and can change or remove the moments, and with them the order and any gap."]}, "run_times": {"this_calculation": ["The learned potential PET-OMat, relaxations and nudged elastic bands for an interstitial's hops, then single points of the smaller cell in MACE-MPA-0 (89 atoms, at least 3 paths, minima and saddles relaxed again with 177 atoms): 42 min on 16 vCPUs (AMD EPYC)."]}}